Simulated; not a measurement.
{"material": "amorphous Co₇₃Y₁₉Hf₈", "nominal_atomic_percent": {"Co": 73.0, "Hf": 8.0, "Y": 19.0}, "how_its_cells_were_made": "The learned potential PET-OMat-S 1.0 cooled 4 melts of about 100 atoms (starting temperature 1800 to 2200 K) at 14 to 17 K/ps, with its pressure corrected to DFT's, to 45% of their starting temperature, and then to 300 K in a few ps. VASP, in r²SCAN at one k-point, with collinear spin from a ferromagnetic start, then relaxed each glass's atoms and volume at 0 K. So fast a quench leaves more disorder than a real glass has, and the composition may really crystallise or unmix.", "cell": "Number 3 of 4. One cell's values scatter about the glass's.", "atoms_in_the_cell": {"Co": 73, "Hf": 8, "Y": 19}, "structure": {"method": "A learned potential's quench, relaxed in r²SCAN by VASP.", "cubic_cell_side_angstrom": 11.512, "positions_angstrom": {"Co": [[7.67, 7.43, 3.9], [6.21, 5.7, 4.93], [10.23, 4.25, 9.63], [9.35, 6.36, 11.35], [0.52, 5.66, 7.93], [3.9, 1.13, 1.09], [8.48, 9.92, 3.79], [5.03, 3.18, 4.89], [11.4, 0.37, 9.98], [8.95, 1.66, 1.35], [11.5, 0.97, 0.87], [6.06, 9.25, 9.25], [11.46, 6.14, 10.15], [7.64, 3.56, 0.97], [9.37, 6.52, 8.88], [1.84, 0.28, 11.26], [2.88, 7.72, 3.56], [5.18, 7.11, 3.49], [1.82, 1.89, 2.15], [1.83, 10.64, 6.98], [6.38, 9.33, 0.32], [1.69, 6.73, 5.77], [10.23, 11.04, 2.17], [5.22, 10.87, 1.78], [6.39, 1.3, 7.88], [1.95, 0.99, 8.79], [9.95, 4.68, 7.31], [6.56, 6.93, 8.48], [9.8, 10.47, 7.86], [10.75, 5.83, 5.28], [0.63, 3.62, 3.75], [7.8, 7.76, 10.41], [2.28, 5.51, 9.6], [1.23, 10.04, 9.24], [8.06, 10.14, 10.3], [9.62, 11.31, 11.41], [9.89, 7.83, 4.33], [8.89, 9.22, 6.04], [6.5, 9.05, 2.74], [0.91, 4.41, 5.89], [11.08, 1.66, 3.04], [1.37, 7.95, 10.45], [3.51, 6.0, 1.98], [4.62, 5.64, 9.3], [10.2, 2.3, 10.88], [5.58, 4.53, 3.06], [4.42, 9.49, 3.71], [2.01, 4.23, 2.04], [6.3, 11.12, 3.97], [5.48, 7.5, 10.54], [3.66, 1.31, 10.36], [11.14, 8.93, 2.52], [8.31, 8.57, 8.23], [1.99, 8.02, 1.32], [0.72, 8.33, 4.42], [3.87, 10.98, 5.3], [2.78, 5.25, 7.22], [4.04, 7.11, 5.6], [5.4, 1.14, 5.77], [7.33, 10.75, 8.15], [1.54, 5.81, 0.44], [0.03, 0.44, 7.57], [9.57, 6.62, 2.23], [8.82, 0.87, 3.54], [7.62, 11.13, 1.77], [3.49, 6.8, 11.22], [11.25, 7.39, 0.72], [0.38, 9.91, 0.39], [4.41, 8.29, 1.58], [3.82, 3.01, 2.76], [4.2, 0.77, 3.44], [5.23, 5.73, 7.0], [2.61, 9.07, 5.54]], "Hf": [[0.62, 6.27, 3.04], [10.37, 8.92, 10.06], [8.35, 6.56, 6.39], [0.57, 3.08, 8.1], [7.91, 0.21, 5.81], [6.43, 1.94, 2.78], [8.85, 8.91, 1.27], [3.25, 4.99, 4.5]], "Y": [[11.36, 8.22, 7.17], [2.06, 10.6, 2.6], [11.05, 10.79, 4.96], [6.74, 6.37, 1.26], [6.5, 0.89, 10.93], [10.32, 2.5, 5.57], [3.63, 9.83, 11.05], [1.55, 3.02, 10.97], [7.51, 4.62, 9.8], [6.09, 8.93, 5.99], [4.65, 3.91, 0.26], [3.26, 7.86, 8.23], [9.1, 1.53, 8.7], [8.52, 4.47, 3.66], [2.26, 1.8, 5.34], [10.58, 4.12, 1.16], [4.11, 3.08, 8.18], [7.15, 3.52, 6.56], [4.28, 11.17, 8.04]]}}, "density": {"method": "The volume that VASP's r²SCAN gave after the learned potential's quench.", "known_error": "Against 31 measured amorphous metals it was 3% high on average, and its root-mean-square error in a change was 9%.", "g_per_cm3": 8.07}}